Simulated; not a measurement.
{"formula": "ScTa(PO4)2(SO4)", "space_group": "Cc", "property": "band gap under pressure", "method": {"name": "r²SCAN, from cells of slightly less and more volume with the shape and atoms relaxed, at 0 K", "program": "dft", "known_error": "In our tests of r²SCAN on nine mostly stiff crystals without moments, the gap's dE/d ln V was on average 1.0 eV from the measured one and its dE/dP 7 meV per GPa, though a soft crystal's error per GPa can be many times that."}, "notes": ["The slopes leave out spin–orbit coupling, which can change them.", "The remaining notes are on the crystal's structure and ground state.", "In a wide-gap oxide of Ti, V, Nb, Ta, Mo or W, the gap in r²SCAN is typically 0 to 15% below the measured edge of absorption, by our tests."], "caution": "Some of these results are doubtful; see the notes after them.", "structure": {"cell": {"a": 15.18, "b": 8.751, "c": 9.067, "beta": 124.71}, "sites": [["Sc", "4a", -0.0054, 0.2489, -0.0081], ["Ta", "4a", 0.2143, 0.2593, 0.6401], ["P", "4a", 0.1087, 0.4689, 0.8177], ["P", "4a", 0.4621, 0.3881, 0.8112], ["S", "4a", 0.2474, 0.0949, 0.3266], ["O", "4a", 0.0345, 0.4352, 0.1575], ["O", "4a", 0.0551, 0.3591, 0.8687], ["O", "4a", 0.067, 0.1875, 0.4737], ["O", "4a", 0.1511, 0.1647, 0.1777], ["O", "4a", 0.1889, 0.4257, 0.4818], ["O", "4a", 0.1835, 0.3763, 0.7812], ["O", "4a", 0.256, 0.1181, 0.4972], ["O", "4a", 0.2424, 0.0745, 0.7995], ["O", "4a", 0.3404, 0.1532, 0.3374], ["O", "4a", 0.3662, 0.3038, 0.7968], ["O", "4a", 0.4594, 0.4455, 0.3478], ["O", "4a", 0.453, 0.3607, 0.6402]], "relaxed_in": "r²SCAN", "starting_structure": "a calculated one from the Materials Project"}, "values": {"gap_slope_with_pressure_meV_per_GPa": null, "gap_slope_with_log_volume_eV": null, "least_direct_gap_slope_with_log_volume_eV": null, "hydrostatic_bulk_modulus_GPa": null}, "ground_state": {"method": "r²SCAN", "program": "dft", "energy_above_hull_meV_per_atom": 17, "band_gap_eV": 3.78, "band_gap_with_spin_orbit_eV": 3.72, "magnetic_order": "none"}, "notes_on_the_results": {"notes": ["Under pressure the structure rearranges, with atoms moving by up to 0.17 Å, so the numbers that follow may be far off, and don't count as results. With 2% less and more volume (steps of 0.02 in ln V), and the shape and atoms relaxed, the pressure changes by +0.76 and −1.16 GPa, which is a bulk modulus of 48.0 GPa. Each 1% of volume changes a by −0.01%, b by −0.01% and c by 0.52%, and the angles too. The r²SCAN gap changes by +39 meV when squeezed and by −33 meV when stretched, so dE/d ln V is −1.81 eV and dE/dP is 37.7 meV per GPa. The gap stays direct, so the least direct gap has nearly the same slope.", "Its elastic constants didn't settle whether the structure is mechanically stable, and these results are for it with its symmetry kept."]}, "run_times": {"this_property": ["r²SCAN relaxation in a fixed cell, 9 runs (34 atoms, 72 k-points): from 60 s (5 steps) to 78 s (7 steps) on 16 vCPUs (AMD EPYC), summing to 10 min.", "r²SCAN single point with band energies, 3 runs (34 atoms, 3×3×3 k-mesh, bands at 34 k-points): 20 to 23 s each on 16 vCPUs (AMD EPYC), summing to 65 s.", "Together these used 3.0 vCPU-hours."]}}